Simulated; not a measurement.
{"formula": "Y6CO2N2", "space_group": "C2/m", "property": "relaxed structure and formation energy", "method": {"name": "r²SCAN", "program": "dft", "known_error": "On compounds other than oxides and halides in our tests, it missed measured formation enthalpies by 0.06 eV per atom and volumes by 1.6% on average. Its competing phases and elements may have used any of our builds. Put on one zero, their energies agreed within 0.13 meV per atom in nine of ten, but about one magnetic run in fifty ended in another state."}, "notes": ["A learned potential took the relaxation's first steps, and DFT finished it. No distortion of lower symmetry was looked for, except any that an order of spins or orbitals brings, so the crystal may be unstable against one.", "The hull is built from a list of measured and predicted phases of these elements, in the same method. Most of those were relaxed by a learned potential and then loosely by DFT, which in a few left the potential's cell as it was.", "In our tests the cohesive energies of 22 transition metals missed by 0.4 eV per atom on average, and a compound carries its elements' errors in proportion.", "The states at the Fermi level are averaged over about 0.1 eV.", "A label such as Y1 counts that element's sites, in the structure's order.", "The formation energy is relative to hcp Y (ferromagnetic in r²SCAN, unlike the real metal; the moments lower that metal by about 40 meV per Y atom), graphite, O₂ molecules and N₂ molecules.", "Our list of phases has no other structure of this formula, so none was compared."], "structure": {"cell": {"a": 6.027, "b": 10.455, "c": 6.036, "beta": 109.6}, "sites": [["Y", "4i", 0.2377, 0, 0.7536], ["Y", "8j", 0.2389, 0.1723, 0.2504], ["C", "2a", 0, 0, 0], ["O", "4g", 0, 0.3307, 0], ["N", "4h", 0, 0.1658, 0.5]], "relaxed_in": "r²SCAN", "before_relaxation": {"source": "a calculated one from the Alexandria database", "space_group": "C2/m", "cell": {"a": 6.062, "b": 10.501, "c": 6.067, "beta": 109.65}, "sites": [["Y", "4i", 0.2372, 0, 0.7535], ["Y", "8j", 0.2392, 0.1718, 0.2508], ["C", "2a", 0, 0, 0], ["O", "4g", 0, 0.3308, 0], ["N", "4h", 0, 0.1661, 0.5]]}}, "values": {"formation_energy_eV_per_atom": -1.996, "energy_above_hull_meV_per_atom": 44, "cohesive_energy_eV_per_atom": 6.32, "band_gap_eV": 0.0, "states_at_fermi_level_per_eV_per_atom": 0.25, "unenhanced_sommerfeld_coefficient_mJ_per_K2_per_mol_of_atoms": 0.59, "density_g_per_cm3": 5.61, "volume_Å3_per_atom": 16.28, "magnetic_order": "none", "dimensions_of_bonding": 3, "is_polar": false, "nearest_neighbours_Å": {"Y–O": 2.38, "Y–C": 2.39, "Y–N": 2.41}, "neighbours": {"Y1": "1 C at 2.39 Å, 2 N at 2.43 Å, 2 O at 2.50 Å and 12 Y at 3.38 to 3.64 Å", "Y2": "2 O at 2.38 and 2.52 Å, 2 N at 2.41 and 2.45 Å, 1 C at 2.48 Å and 12 Y at 3.38 to 3.64 Å", "C": "6 Y (2 at 2.39 and 4 at 2.48 Å)", "O": "6 Y (2 at 2.38, 2 at 2.50 and 2 at 2.52 Å)", "N": "6 Y (2 at 2.41, 2 at 2.43 and 2 at 2.45 Å)"}, "lowest_mixture_of_other_formulas": [{"formula": "Y6CO2N3", "space_group": "C2/m", "share_of_atoms": 0.545, "formation_energy_eV_per_atom": -2.206, "structure_is_from": "Alexandria"}, {"formula": "Y6C2O3N", "space_group": "C2/m", "share_of_atoms": 0.182, "formation_energy_eV_per_atom": -2.198, "structure_is_from": "Alexandria"}, {"formula": "Y6CO3N2", "space_group": "C2/m", "share_of_atoms": 0.182, "formation_energy_eV_per_atom": -2.406, "structure_is_by_analogy": true}, {"formula": "Y", "share_of_atoms": 0.091}], "energy_above_that_mixture_meV_per_atom": 44}, "notes_on_the_results": {"notes": ["Through its 1 C, 2 O and 2 N, each Y shares edges with 8 Y, and corners with 9 Y (Y–N/O/C–Y 93 to 180°).", "No lower state came from starting with parallel spins."]}, "run_times": {"relaxation_and_ground_state": ["The learned potential PET-MAD, first guess at the structure, which DFT may not use (11 atoms): 12 s on 4 vCPUs (AMD EPYC).", "r²SCAN single point, 2 runs (11 atoms): 13 s (192 k-points, light settings) and 36 s (60 k-points, spin-polarised) on 4 vCPUs (Intel Xeon).", "r²SCAN single point, 3 runs (11 atoms): from 9 s (192 k-points, spin-polarised, light settings) to 11 s (8×8×8 k-mesh) on 16 vCPUs (AMD EPYC), summing to 29 s.", "r²SCAN relaxation (11 atoms, 6×6×6 k-mesh, 6 steps): 14 s on 16 vCPUs (AMD EPYC).", "r²SCAN single point with band energies (11 atoms, 294 k-points, bands at 402 k-points): 13 s on 16 vCPUs (AMD EPYC).", "Together these used 19 vCPU-minutes."]}}